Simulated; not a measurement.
{"formula": "Lu6WO12", "space_group": "R-3", "property": "elastic stiffness", "method": {"name": "r²SCAN, from the stresses under strains of about 1% with the atoms relaxed, at 0 K", "program": "dft", "known_error": "In our tests of r²SCAN on semiconductors and insulators without moments, the bulk modulus was typically 6% from the measured one (167 crystals), and the shear modulus 4%, mostly too high (57)."}, "notes": ["The constants are the independent ones, in Voigt's notation, with x along a and y in the plane of a and b.", "The first three moduli are a polycrystal's, as Hill's means of Reuss's and Voigt's bounds, and they give the sound speeds and the Debye temperature. The hydrostatic bulk modulus is a single crystal's, in the limit of zero pressure. The minimum conductivity is Cahill's estimate of what vibrations alone would carry in the same solid fully disordered, at high temperature, and isn't the crystal's.", "An elastically stable crystal can still have unstable vibrations.", "The values leave out spin–orbit coupling.", "The remaining notes are on the crystal's structure and ground state.", "In a wide-gap oxide of Ti, V, Nb, Ta, Mo or W, the gap in r²SCAN is typically 0 to 15% below the measured edge of absorption, by our tests.", "With spin–orbit coupling a gap in r²SCAN is usually too narrow, so it needn't be nearer the real one than the gap without."], "values": {"bulk_modulus_GPa": 165, "shear_modulus_GPa": 75.4, "young_modulus_GPa": 196, "poisson_ratio": 0.3, "elastically_stable": true, "elastic_constants_GPa": {"C11": 259, "C12": 133, "C13": 103, "C33": 296, "C44": 84.7, "C14": -11.4, "C15": 11.6}, "density_g_per_cm3": 9.76, "hydrostatic_bulk_modulus_GPa": 165, "bulk_modulus_bounds_GPa": [165, 165], "shear_modulus_bounds_GPa": [72.7, 78.2], "universal_anisotropy_index": 0.37, "bulk_over_shear_modulus": 2.19, "young_moduli_along_x_y_z_GPa": [174, 174, 242], "linear_compressibilities_along_x_y_z_per_TPa": [2.04, 2.04, 1.96], "longitudinal_sound_speed_km_per_s": 5.22, "transverse_sound_speed_km_per_s": 2.78, "mean_sound_speed_km_per_s": 3.11, "debye_temperature_K": 396, "minimum_lattice_thermal_conductivity_W_per_m_K": 1.1}, "structure": {"cell": {"a": 9.601, "c": 9.118}, "sites": [["Lu", "18f", 0.0395, 0.2535, 0.6422], ["W", "3a", 0, 0, 0], ["O", "18f", 0.0301, 0.2209, 0.3981], ["O", "18f", 0.0338, 0.1836, 0.8852]], "relaxed_in": "r²SCAN", "starting_structure": "a calculated one from the Alexandria database"}, "ground_state": {"method": "r²SCAN", "program": "dft", "energy_above_hull_meV_per_atom": 0, "magnetic_order": "none"}, "run_times": {"this_property": ["r²SCAN relaxation in a fixed cell for the elastic constants, 5 runs (19 atoms, 100 k-points): from 9 s (2 steps) to 37 s (5 steps) on 16 vCPUs (AMD EPYC), summing to 2.2 min."]}}